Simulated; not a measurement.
{"formula": "Mg3Rh2Ga7", "space_group": "C2/c", "property": "electric field gradients and quadrupole couplings", "method": {"name": "r²SCAN", "program": "dft", "known_error": "In our tests on 74 crystals, 83 quadrupole couplings of various elements lay typically 10% from the measured ones, and within 25% four times in five, though small ones can be far off."}, "notes": ["The gradients are for atoms at rest. Vzz is the tensor's principal value of largest size. A coupling is the size of eQVzz/h, for the isotope's tabulated quadrupole moment Q (Stone, IAEA, INDC(NDS)-0833, 2021). A site's number counts its element's sites in the structure's order."], "caution": "Some of these results are doubtful; see the notes after them.", "values": {"sites": {"Mg1": {"Vzz_1e21_V_per_m2": -2.88, "asymmetry": 0.08, "isotope": "25Mg", "quadrupole_coupling_size_MHz": 13.9, "highest_NQR_line_MHz": 4.15}, "Mg2": {"Vzz_1e21_V_per_m2": -2.8, "asymmetry": 0.46, "isotope": "25Mg", "quadrupole_coupling_size_MHz": 13.5, "highest_NQR_line_MHz": 3.89}, "Rh": {"Vzz_1e21_V_per_m2": -1.99, "asymmetry": 0.58}, "Ga1": {"Vzz_1e21_V_per_m2": -15.6, "asymmetry": 0.09, "Vzz_axis": "towards a neighbouring Rh", "isotope": "69Ga", "quadrupole_coupling_size_MHz": 64.4, "highest_NQR_line_MHz": 32.2}, "Ga2": {"Vzz_1e21_V_per_m2": 8.75, "asymmetry": 0.32, "Vzz_axis": "at 90° to its shortest bond (to Rh)", "isotope": "69Ga", "quadrupole_coupling_size_MHz": 36.2, "highest_NQR_line_MHz": 18.4}, "Ga3": {"Vzz_1e21_V_per_m2": -6.18, "asymmetry": 0.87, "Vzz_axis": "at 15° to its shortest bond (to Rh)", "isotope": "69Ga", "quadrupole_coupling_size_MHz": 25.5, "highest_NQR_line_MHz": 14.3}, "Ga4": {"Vzz_1e21_V_per_m2": -9.61, "asymmetry": 0.47, "Vzz_axis": "towards a neighbouring Rh", "isotope": "69Ga", "quadrupole_coupling_size_MHz": 39.8, "highest_NQR_line_MHz": 20.6}}}, "structure": {"cell": {"a": 9.19, "b": 9.449, "c": 9.573, "beta": 93.3}, "sites": [["Mg", "4e", 0, 0.1407, 0.25], ["Mg", "8f", 0.1877, 0.4455, 0.3054], ["Rh", "8f", 0.2453, 0.2759, 0.8511], ["Ga", "4e", 0, 0.7774, 0.25], ["Ga", "8f", 0.059, 0.3714, 0.0173], ["Ga", "8f", 0.122, 0.0612, 0.9731], ["Ga", "8f", 0.2208, 0.3359, 0.5964]], "relaxed_in": "r²SCAN", "starting_structure": "a guess, made by putting other elements into another crystal's structure, and relaxing or resizing it with learned potentials"}, "ground_state": {"method": "r²SCAN", "program": "dft", "energy_above_hull_meV_per_atom": 0, "magnetic_order": "none"}, "notes_on_the_results": {"notes": ["By Löwdin's projections, Ga1's p orbital along the axis of Vzz holds 0.87 electrons, and the two across it 0.62 each on average; Ga2's p orbital along the axis of Vzz holds 0.63 electrons, and the two across it 0.87 each on average; Ga4's p orbital along the axis of Vzz holds 0.96 electrons, and the two across it 0.75 each on average. These counts move charge from anions to cations, so they compare only between sites with like neighbours, and to about 0.03 electron. In our tests such counts followed large changes of a gradient, but not always those of about 10%.", "At Mg1, Mg2 and Rh, a coarser mesh of k-points may change the gradient by up to a quarter, or by 0.04 × 10²¹ V/m² where it is small.", "Where the asymmetry is near 1, Vzz's sign and axis say little."]}, "run_times": {"this_property": ["r²SCAN single point with electric field gradients, 2 runs (24 atoms): 28 s (240 k-points) and 52 s (500 k-points) on 16 vCPUs (AMD EPYC).", "r²SCAN single point (24 atoms, 240 k-points): 55 s on 16 vCPUs (AMD EPYC).", "Together these used 36 vCPU-minutes."]}}